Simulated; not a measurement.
{"formula": "In3AsTe3", "space_group": "Cm", "property": "surface energy and band edges", "of": {"face": "(2 0 -1)", "terminations": ["Te, with In at 0.75 Å beneath it as cut", "In, with As at 0.19 Å beneath it as cut"]}, "method": {"name": "r²SCAN+rVV10 on a slab, with HSE06 for the band edges that are marked so", "program": "dft", "known_error": "We haven't tested such a face's values against measurement."}, "notes": ["The surface stress is rough: in our test on one face of a metal, it went from 0.8 to 1.9 N/m with the mesh and the thickness.", "The cut breaks 2.4 In–As (2.66 Å) and 2.4 In–Te (2.87 Å) bonds per nm², for the two new faces together.", "The slab's two sides differ, so its energy and stress are their means, and any pair of numbers is in the order of the terminations.", "The slab is bare and stoichiometric. A learned potential (PET-OMat) chose its cut and starting positions, from which r²SCAN+rVV10 relaxed it, with its middle held. A reconstruction may have been missed.", "The remaining notes are on the crystal's structure and ground state.", "The ground state's two gaps alone don't show whether spin–orbit coupling has inverted the bands."], "caution": "Some of these results are doubtful; see the notes after them.", "structure": {"cell": {"a": 14.467, "b": 4.343, "c": 7.574, "beta": 99.51}, "sites": [["In", "2a", 0, 0, 0], ["In", "2a", 0.2426, 0, 0.774], ["In", "2a", 0.4942, 0, 0.5207], ["As", "2a", 0.4293, 0, 0.8245], ["Te", "2a", 0.1902, 0, 0.1027], ["Te", "2a", 0.6894, 0, 0.5347], ["Te", "2a", 0.9116, 0, 0.3126]], "relaxed_in": "r²SCAN+rVV10", "starting_structure": "a calculated one, made by putting other elements into a structure from the Materials Project or the Crystallography Open Database and relaxing it with the learned potential PET-OMat", "slab": {"atoms": 28, "thickness_A": 22.6, "surface_cell": {"a": 4.34, "b": 9.81, "gamma": 77.2}}}, "values": {"mean_surface_energy_J_per_m2": 0.5, "ionisation_energy_eV": null, "electron_affinity_eV": null, "mean_tensile_surface_stress_averaged_over_directions_N_per_m": 0.1, "outer_atoms_move_out_from_slab_middle_A": [{"Te": 0.0}, {"In": -0.55}]}, "ground_state": {"method": "r²SCAN+rVV10", "program": "dft", "energy_above_hull_meV_per_atom": 9, "magnetic_order": "none"}, "notes_on_the_results": {"notes": ["Once relaxed, the slab seems to have an electric field inside, which tilts its levels from one face to the other. So its levels are unreliable, and aren't given as values.", "The slab has next to no gap, because its faces have states of their own or charge passes between them. Moments or a larger reconstruction could open a gap and lower the energy.", "The values leave out spin–orbit coupling, which takes the crystal's gap from 0.11 to 0.06 eV, and can move both band edges. If it inverts the bands, the real face may have states that cross the gap.", "The remaining notes are on the crystal's structure and ground state.", "In r²SCAN+rVV10, a gap as narrow as this crystal's is often half the real one, or less."]}, "run_times": {"this_property": ["The learned potential PET-OMat, first guess at the structure, which DFT may not use (7 atoms): 15 s on 4 vCPUs (AMD EPYC).", "The learned potential PET-OMat, screening and relaxations of candidate slabs, 4 runs (at most 128 atoms): from 56 s (1 face) to 4.3 min (14 faces) on 16 vCPUs, summing to 7.2 min.", "r²SCAN+rVV10 single point, 26 runs: from 15 s (14 atoms, 80 k-points) to 8.9 min (84 atoms, 32 k-points, cell with vacuum) on 16 vCPUs, summing to 54 min.", "r²SCAN+rVV10 single point, 5 runs (7 atoms): from 27 s (126 k-points) to 2.2 min (936 k-points) on 4 vCPUs, summing to 4.1 min.", "r²SCAN+rVV10 relaxation in a fixed cell, 8 runs (cell with vacuum): from 59 s (21 atoms, 18 k-points, 5 steps) to 9.9 min (42 atoms, 25 k-points, 16 steps) on 16 vCPUs (AMD EPYC), summing to 26 min.", "r²SCAN+rVV10 single point with band energies, 2 runs (cell with vacuum): 3.0 min (28 atoms, 78 k-points, bands at 24 k-points) and 4.7 min (42 atoms, 56 k-points, bands at 20 k-points) on 16 vCPUs (AMD EPYC).", "r²SCAN+rVV10 single point with band energies, 2 runs (7 atoms, bands at 1 k-point): 12 s (72 k-points) and 16 s (80 k-points) on 4 vCPUs (AMD EPYC).", "HSE06 single point with band energies, 2 runs (7 atoms, 72 k-points): 30 s (bands at 5 k-points) and 32 s (bands at 1 k-point) on 16 vCPUs (AMD EPYC).", "HSE06 single point, 2 runs (cell with vacuum): 21 min (21 atoms, 15 k-points) and 24 min (28 atoms, 9 k-points) on 16 vCPUs (AMD EPYC).", "Together these used 38 vCPU-hours.", "These runs were for 6 cuts of its faces together."]}}